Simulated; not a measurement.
{"formula": "Rb2Be2Si2O7", "space_group": "Pnn2", "property": "electronic permittivity and Born charges", "method": {"name": "HSE06 perturbation theory, with the ions held, on the structure from r²SCAN", "program": "dft", "known_error": "In our tests of HSE06 on 19 crystals without moments, the electronic permittivity was typically 2% from the measured one, and at worst 35% too low."}, "notes": ["The indices and the reflectance, at normal incidence, hold well below the gap and above the vibrations, and the polarisability is by Clausius and Mossotti's relation. A single permittivity is a mean over directions, and the single index and the reflectance follow from the mean electronic permittivity. The principal indices are listed lowest first, and the birefringence is their spread.", "Tensors have x along a and y in the plane of a and b, and a Born tensor is that of the atom at its site's listed position, with a row for each direction of the field. An element's sites are numbered in the structure's order.", "The structure's stability wasn't tested in HSE06.", "The remaining notes are on the crystal's structure and ground state.", "The gap in r²SCAN is typically 20 to 30% too narrow, by our tests."], "values": {"electronic_permittivity": 2.35, "refractive_index": 1.53, "principal_refractive_indices": [1.52, 1.54, 1.54], "birefringence": 0.02, "reflectance_below_the_gap": 0.044, "electronic_polarisability_Å3_per_formula_unit": 14.1, "electronic_permittivity_tensor": [[2.37, 0, 0], [0, 2.31, 0], [0, 0, 2.37]], "born_charges_e": [{"site": "Rb1", "mean": 1.23, "tensor": [[1.16, -0.01, 0], [-0.01, 1.39, 0], [0, 0, 1.15]]}, {"site": "Rb2", "mean": 1.23, "tensor": [[1.2, -0.01, 0], [-0.01, 1.32, 0], [0, 0, 1.16]]}, {"site": "Be", "mean": 1.75, "tensor": [[2.23, -0.01, 0.11], [-0.05, 0.83, 0.17], [-0.12, -0.04, 2.21]]}, {"site": "Si", "mean": 3.15, "tensor": [[3.14, 0, -0.08], [0.01, 3.15, -0.03], [0.1, 0, 3.16]]}, {"site": "O1", "mean": -1.84, "tensor": [[-1.21, -0.01, 0], [-0.02, -3.11, 0], [0, 0, -1.2]]}, {"site": "O2", "mean": -1.73, "tensor": [[-1.39, -0.06, -0.05], [-0.07, -1.27, -0.37], [-0.03, -0.23, -2.54]]}, {"site": "O3", "mean": -1.74, "tensor": [[-2.3, -0.19, -0.51], [-0.28, -1.25, -0.11], [-0.49, -0.04, -1.66]]}, {"site": "O4", "mean": -1.74, "tensor": [[-2.24, -0.11, 0.52], [-0.21, -1.25, 0.24], [0.54, 0.16, -1.73]]}]}, "structure": {"cell": {"a": 5.146, "b": 8.307, "c": 8.917}, "sites": [["Rb", "2a", 0, 0, 0], ["Rb", "2b", 0, 0.5, 0.0518], ["Be", "4c", 0.0026, 0.257, 0.6869], ["Si", "4c", 0.0022, 0.1976, 0.3561], ["O", "2a", 0, 0, 0.3665], ["O", "4c", 0.0765, 0.2634, 0.5208], ["O", "4c", 0.215, 0.2461, 0.8064], ["O", "4c", 0.2166, 0.2499, 0.2334]], "relaxed_in": "r²SCAN", "starting_structure": "a calculated one from the Materials Project"}, "ground_state": {"method": "r²SCAN", "program": "dft", "energy_above_hull_meV_per_atom": 2, "magnetic_order": "none"}, "run_times": {"this_property": ["HSE06 single point (26 atoms, 12 k-points): 18 s on 16 vCPUs (AMD EPYC).", "HSE06 DFPT permittivity and Born charges with their ground state (26 atoms, 12 k-points, further k-points of its own for the field's response): 68 s on 16 vCPUs (AMD EPYC).", "Together these used 23 vCPU-minutes."]}}